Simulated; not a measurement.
{"fragment": "CCHO", "formula": "C2HO", "face": "Ru(10-11)", "about": "Part of a network of reactions for the thermal atomic layer deposition of Ru on itself. The slab was cut from the crystal at rev-vdW-DF2's lattice (a = 2.711, c = 4.276 Å), and is 6.5 Å thick, with its lowest 50% of atoms held. In rev-vdW-DF2 its surface energy is 10% above that of the lowest face that was tried, (0001). In rev-vdW-DF2's tests of this slab with Cl, CO and an adatom, a finer k-mesh than the energies' moved an energy of adsorption by up to 0.02 eV (1.0%), a wider cell (where the site was the same) by 0.008 eV (0.4%), and more held layers by 0.09 eV (4.8%), where the percentages are of those energies' mean size.", "method": "Plane-wave PAW DFT. rev-vdW-DF2 made the structures and vibrations, from starts that learned potentials proposed, and r²SCAN+rVV10, optB88-vdW and RPBE are single points on those structures. optB88-vdW is close kin to rev-vdW-DF2, so their agreement shows little, and RPBE has no dispersion, so it binds large fragments too weakly. A star marks what is adsorbed. Each fragment is alone in its cell on a clean face, where a film that grows is crowded and rough. Energies are electronic, with no zero-point energy unless they say so. The slab is Ru56, with its lowest 28 atoms held, in a cell of 0.93 nm² by 22.5 Å, with a dipole correction. Its k-mesh is 2×2 shifted for structures and 3×3 for energies, which are extrapolated from a Gaussian smearing of 0.2 eV. Each energy had a search for lower electronic states. rev-vdW-DF2's also tested for a magnet, and the other methods have spin only where it found one. Free molecules and solids were relaxed in rev-vdW-DF2 too, in cells and meshes of their own, and each method has one cutoff for them and the slab. Atoms count as bonded within 1.22 times the sum of their covalent radii plus 0.1 Å, and hollows of different stacking aren't told apart. Wavenumbers are with the slab held still, so by the reduced mass the stretch of a bond to one of its atoms is too low, by up to about half where that atom is much the lighter.", "search": "The learned potential PET-MAD relaxed 112 starts, which were made by docking it at random sites. It then tried 64 changes to the lowest. Another learned potential relaxed 144 more starts. DFT relaxed 5 of the proposed structures.", "known_errors": ["Against 9 binding energies of H, O and small molecules on Ru, Rh and Ir, derived from measurements, the mean absolute error was 0.33 eV (29% of the mean size) in rev-vdW-DF2, 0.49 (43%) in r²SCAN+rVV10, 0.33 (29%) in optB88-vdW and 0.29 (25%) in RPBE. In rev-vdW-DF2, all of them were too strong. RPBE's error is mostly that of NH₃ and two alkanes, which it binds too weakly or not at all. In rev-vdW-DF2, 7 differences between them of over 0.2 eV (0.61 on average) were 25% off, and 100% had the right sign. So rev-vdW-DF2 missed our pass mark (0.2 eV and 25%, with differences under 50% off and 85% right in sign). Trends between faces are barely tested. No measured case had a halogen, a precursor or a large ligand, or was on Mo or a compound.", "A random 75 early fragments were searched again, about three times as hard and from another seed. In rev-vdW-DF2 that found a state over 0.1 eV lower (3% of a mean formation energy) in 6 of them, by at most 0.8 eV. The larger ones among them had had about 50 to 65 starts on PET-MAD, where later ones have 112."], "first_starts_that_became_something_else_on_PET-MAD": {"CHCO*": 1, "CCO* + H*": 1}, "formation_energy_eV": {"reaction": "2 CH4(g) + H2O(g) → CCHO* + 4.5 H2(g)", "rev-vdW-DF2": 1.67, "r²SCAN+rVV10": 1.85, "optB88-vdW": 1.76, "RPBE": 2.81, "range": "1.14 eV, 56% of their mean size (0.18 eV without RPBE)", "signs": "agree"}, "in_rev-vdW-DF2": {"bonded": "C to 4 Ru; C to 1 Ru; O to 2 Ru", "bonds_to_the_slab_Å": {"C1–Ru(s)": [2.09, 2.12, 2.15, 2.24], "C2–Ru(s)": [2.19], "O4–Ru(s)": [2.13, 2.19]}, "own_bonds_Å": {"C1–C2": 1.44, "C2–H3": 1.1, "C2–O4": 1.4}, "bader_charge_e": -1.05, "bader_charges_e": {"C1": -0.57, "C2": 0.4, "H3": 0.08, "O4": -0.96}, "work_function_eV": {"clean": 5.2, "with_it": 5.07}, "d_band_centre_of_the_bonded_atoms_when_clean_eV": -1.38, "largest_move_of_a_slab_atom_Å": 0.08, "wavenumbers_cm-1": "206 246 331 350 408 476 609 753 948 1117 1253 3019", "poses_and_their_eV_above_it_on_the_structures_mesh": [["C to 4 Ru; C to 1 Ru; O to 2 Ru", 0.0], ["C to 3 Ru; C to 1 Ru; O to 2 Ru", 0.14], ["C to 4 Ru; O to 1 Ru", 0.24], ["C to 4 Ru; O to 1 Ru", 0.38]], "structure_Å": "C1 0.00 0.00 0.86; C2 1.14 0.32 1.67; H3 1.17 0.99 2.55; O4 2.15 -0.64 1.60; Ru(s) 1.27 1.32 -0.28; Ru(s) 1.30 -1.44 -0.25; Ru(s) -1.40 1.32 0.04; Ru(s) -1.37 -1.41 0.06; Ru(s) 3.52 -0.06 0.08"}, "run_times": ["a search for a fragment's poses with the learned potential PET-MAD (60 atoms): 423 s on 16 vCPUs (Intel Xeon).", "relaxations with a learned potential, and not DFT (60 atoms): 19 s on one shared H100.", "rev-vdW-DF2 relaxation of a slab, 6 runs (56 to 60 atoms): 27 to 504 s each on 16 vCPUs (AMD EPYC, Intel Xeon).", "rev-vdW-DF2 single point on a slab, with a search for lower electronic states, 3 runs (56 to 60 atoms): 19 to 218 s each on 16 vCPUs (AMD EPYC).", "r²SCAN+rVV10 single point on a slab, with a search for lower electronic states, 2 runs (56 to 60 atoms): 134 to 355 s each on 16 vCPUs (AMD EPYC, Intel Xeon).", "optB88-vdW single point on a slab, with a search for lower electronic states, 2 runs (56 to 60 atoms): 45 to 129 s each on 16 vCPUs (AMD EPYC, Intel Xeon).", "RPBE single point on a slab, with a search for lower electronic states, 2 runs (56 to 60 atoms): 38 to 65 s each on 16 vCPUs (AMD EPYC, Intel Xeon).", "rev-vdW-DF2 force constants of an adsorbate by finite differences in the DFT code (60 atoms): 1,067 s on 16 vCPUs (Intel Xeon)."]}